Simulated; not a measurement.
{"formula": "LaMgIn", "space_group": "P-62m", "property": "electric field gradients and quadrupole couplings", "method": {"name": "r²SCAN", "program": "dft", "known_error": "In our tests on 74 crystals, 83 quadrupole couplings of various elements lay typically 10% from the measured ones, and within 25% four times in five, though small ones can be far off."}, "notes": ["The gradients are for atoms at rest. Vzz is the tensor's principal value of largest size. A coupling is the size of eQVzz/h, for the isotope's tabulated quadrupole moment Q (Stone, IAEA, INDC(NDS)-0833, 2021). A site's number counts its element's sites in the structure's order.", "Spin–orbit coupling is left out, which can move the gradients at and beside In. In our tests it moved some heavy elements' by next to nothing, and Bi's in Bi₂Se₃ by over half."], "caution": "Some of these results are doubtful; see the notes after them.", "structure": {"cell": {"a": 7.841, "c": 4.852}, "sites": [["La", "3f", 0.4289, 0, 0], ["Mg", "3g", 0.7598, 0, 0.5], ["In", "1a", 0, 0, 0], ["In", "2d", "1/3", "2/3", 0.5]], "relaxed_in": "r²SCAN", "starting_structure": "a calculated one from the Alexandria database"}, "values": {"sites": {"La": {"Vzz_1e21_V_per_m2": 10.4, "asymmetry": 0.79, "isotope": "139La", "quadrupole_coupling_size_MHz": 51.7, "highest_NQR_line_MHz": 10.3}, "Mg": {"Vzz_1e21_V_per_m2": -0.34, "asymmetry": 0.25, "isotope": "25Mg", "quadrupole_coupling_size_MHz": 1.64, "highest_NQR_line_MHz": 0.487}, "In1": {"Vzz_1e21_V_per_m2": -0.55, "asymmetry": 0.0, "Vzz_axis": "along c", "isotope": "115In", "quadrupole_coupling_size_MHz": 10.2, "highest_NQR_line_MHz": 1.7}, "In2": {"Vzz_1e21_V_per_m2": -9.18, "asymmetry": 0.0, "Vzz_axis": "along c", "isotope": "115In", "quadrupole_coupling_size_MHz": 171, "highest_NQR_line_MHz": 28.6}}}, "ground_state": {"method": "r²SCAN", "program": "dft", "energy_above_hull_meV_per_atom": 0, "magnetic_order": "none"}, "notes_on_the_results": {"notes": ["By Löwdin's projections, In1's p orbital along the axis of Vzz holds 1.22 electrons, and the two across it 1.06 each on average; In2's p orbital along the axis of Vzz holds 0.96 electrons, and the two across it 1.00 each on average. These counts move charge from anions to cations, so they compare only between sites with like neighbours, and to about 0.03 electron. In our tests an imbalance of under 0.2 electron followed the gradient poorly.", "At La and Mg, a coarser mesh of k-points may change the gradient by up to a quarter, or by 0.04 × 10²¹ V/m² where it is small.", "The remaining notes are on the crystal's structure and ground state.", "Learned potentials relaxed some other structures of this formula and put them higher, and DFT didn't calculate them, so one may still be lower."]}, "run_times": {"this_property": ["r²SCAN single point with electric field gradients (9 atoms, 2,057 k-points): 16 s on 16 vCPUs (AMD EPYC).", "r²SCAN single point with electric field gradients (9 atoms, 832 k-points): 36 s on 4 vCPUs (AMD EPYC).", "r²SCAN single point (9 atoms, 490 k-points): 38 s on 4 vCPUs (AMD EPYC).", "Together these used 9.2 vCPU-minutes."]}}